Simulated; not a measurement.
{"fragment": "Co(CH3C(O)CHC(CH2)O)(acac)", "formula": "CoC10H13O4", "abbreviations": {"acac": "acetylacetonate, C5H7O2"}, "face": "CoAl(110)", "about": "Part of a network of reactions for the thermal atomic layer deposition of CoAl on itself. The slab was cut from the crystal at rev-vdW-DF2's lattice (a = 2.839 Å), and is 6.2 Å thick, with its lowest 50% of atoms held and Al and Co outermost. It's the face that NiAl and RhAl have lowest in rev-vdW-DF2, and its surface energy is 5% above that of CoAl's own lowest, (210), at the middle of the film's range of chemical potentials. In rev-vdW-DF2's tests of this slab with Cl, CO and an adatom, a finer k-mesh than the energies' moved an energy of adsorption by up to 0.02 eV (0.8%), a wider cell (where the site was the same) by 0.006 eV (0.3%), and more held layers by 0.04 eV (1.9%), where the percentages are of those energies' mean size. The clean slab has no moment in rev-vdW-DF2, but r²SCAN+rVV10 has a magnetic state that is 41 meV an atom lower, which isn't used.", "method": "Plane-wave PAW DFT. rev-vdW-DF2 made the structures and vibrations, from starts that learned potentials proposed, and r²SCAN+rVV10, optB88-vdW and RPBE are single points on those structures. optB88-vdW is close kin to rev-vdW-DF2, so their agreement shows little, and RPBE has no dispersion, so it binds large fragments too weakly. A star marks what is adsorbed. Each fragment is alone in its cell on a clean face, where a film that grows is crowded and rough. Energies are electronic, with no zero-point energy unless they say so. The slab is Al56Co56, with its lowest 56 atoms held, in a cell of 1.60 nm² by 27.5 Å, with a dipole correction. Its k-mesh is 2×2 shifted for structures and 2×2 shifted for energies, which are extrapolated from a Gaussian smearing of 0.2 eV. Each energy had a search for lower electronic states. rev-vdW-DF2's also tested for a magnet, and the other methods have spin only where it found one. Free molecules and solids were relaxed in rev-vdW-DF2 too, in cells and meshes of their own, and each method has one cutoff for them and the slab. Atoms count as bonded within 1.22 times the sum of their covalent radii plus 0.1 Å, and hollows of different stacking aren't told apart. Wavenumbers are with the slab held still, so by the reduced mass the stretch of a bond to one of its atoms is too low, by up to about half where that atom is much the lighter.", "search": "The learned potential PET-MAD relaxed 112 starts, which were made by docking it at random sites. It then tried 96 changes to the lowest. Another learned potential relaxed 144 more starts. DFT relaxed 4 of the proposed structures.", "known_errors": ["Against 9 binding energies of H, O and small molecules on Ru, Rh and Ir, derived from measurements, the mean absolute error was 0.33 eV (29% of the mean size) in rev-vdW-DF2, 0.49 (43%) in r²SCAN+rVV10, 0.33 (29%) in optB88-vdW and 0.29 (25%) in RPBE. In rev-vdW-DF2, all of them were too strong. RPBE's error is mostly that of NH₃ and two alkanes, which it binds too weakly or not at all. In rev-vdW-DF2, 7 differences between them of over 0.2 eV (0.61 on average) were 25% off, and 100% had the right sign. So rev-vdW-DF2 missed our pass mark (0.2 eV and 25%, with differences under 50% off and 85% right in sign). Trends between faces are barely tested. No measured case had a halogen, a precursor or a large ligand, or was on Mo or a compound.", "In all 26 whole reactions that were checked against tabulated enthalpies (of metal halides, carbonyls and RuO₄), all four methods put the way from the gaseous precursor to the film too far uphill, by a mean 1.6 to 1.9 eV a molecule (47% to 57% of the mean size). Their spread doesn't show this error, and how it's shared among the steps is unknown.", "A random 75 early fragments were searched again, about three times as hard and from another seed. In rev-vdW-DF2 that found a state over 0.1 eV lower (3% of a mean formation energy) in 6 of them, by at most 0.8 eV. The larger ones among them had had about 50 to 65 starts on PET-MAD, where later ones have 112."], "first_starts_that_became_something_else_on_PET-MAD": {"Co(CH3C(O)CC(CH2)O)(acac)* + H*": 3, "CoH(CH3C(O)CC(CH2)O)(acac)*": 2, "Co(CH3C(O)CHC(CH2)O)(CH3C(O)CC(CH3)O)* + H*": 2, "CoH(CH3C(O)CHC(CH2)O)(CH3C(O)CC(CH3)O)*": 1, "others": 1}, "formation_energy_eV": {"reaction": "Co(solid) + 10 CH4(g) + 4 H2O(g) → Co(CH3C(O)CHC(CH2)O)(acac)* + 17.5 H2(g)", "rev-vdW-DF2": 8.73, "r²SCAN+rVV10": 9.68, "optB88-vdW": 8.29, "RPBE": 13.26, "range": "4.97 eV, 50% of their mean size (1.39 eV without RPBE)", "signs": "agree"}, "in_rev-vdW-DF2": {"bonded": "Co to 2 Al and 1 Co; C to 1 Co (×2); C to 1 Al and 1 Co (×2); O to 1 Al (×2)", "bonds_to_the_slab_Å": {"Co1–Co(s)": [2.52], "Co1–Al(s)": [2.82, 2.95], "C2–Co(s)": [2.08], "C5–Co(s)": [2.23], "C5–Al(s)": [2.45], "O6–Al(s)": [1.88], "C7–Co(s)": [2.06], "C9–Co(s)": [2.09], "C9–Al(s)": [2.54], "O14–Al(s)": [1.88]}, "own_bonds_Å": {"C2–C5": 1.42, "Co1–O6": 1.94, "C5–O6": 1.39, "C5–C7": 1.45, "C7–C9": 1.43, "C9–C10": 1.51, "Co1–O14": 1.91, "C9–O14": 1.41, "C15–C19": 1.5, "Co1–O20": 1.83, "C19–O20": 1.29, "C19–C21": 1.4, "C21–C23": 1.4, "C23–C24": 1.5, "Co1–O28": 1.83, "C23–O28": 1.29}, "bader_charge_e": -1.52, "bader_charges_e": {"Co1": 0.96, "C2": -0.14, "C5": 0.39, "O6": -1.25, "C7": -0.13, "C9": 0.36, "C10": 0.02, "O14": -1.23, "C15": 0.01, "C19": 0.69, "O20": -1.08, "C21": -0.05, "C23": 0.7, "C24": 0.01, "O28": -1.07}, "work_function_eV": {"clean": 5.01, "with_it": 4.17}, "d_band_centre_of_the_bonded_atoms_when_clean_eV": -0.72, "largest_move_of_a_slab_atom_Å": 0.22, "poses_and_their_eV_above_it_on_the_structures_mesh": [["Co to 2 Al and 1 Co; C to 1 Co (×2); C to 1 Al and 1 Co (×2); O to 1 Al (×2)", 0.0], ["Co to 2 Al and 1 Co; C to 1 Al and 1 Co (×3); O to 1 Al (×2); O to 1 Co; C to 1 Co", 0.25], ["Co to 2 Al and 1 Co; C to 2 Co; C to 1 Co (×3); C to 1 Al and 1 Co (×2); O to 1 Al and 1 Co; O to 1 Al", 0.32], ["Co to 1 Al and 1 Co; C to 1 Co (×2); C to 1 Al and 1 Co (×2); O to 1 Al (×3)", 0.45]], "structure_Å": "Co1 0.00 0.00 2.19; C2 0.51 4.20 2.06; H3 -0.04 5.03 2.52; H4 1.54 4.10 2.42; C5 -0.20 2.99 1.84; O6 0.53 1.82 1.76; C7 -1.65 2.90 1.95; H8 -2.14 3.76 2.42; C9 -2.41 1.70 1.88; C10 -3.74 1.64 2.61; H11 -4.45 0.95 2.11; H12 -4.21 2.63 2.68; H13 -3.57 1.23 3.62; O14 -1.84 0.41 1.87; C15 3.69 -1.20 3.64; H16 3.97 -0.16 3.83; H17 3.93 -1.83 4.51; H18 4.28 -1.56 2.78; C19 2.23 -1.28 3.29; O20 1.74 -0.23 2.72; C21 1.48 -2.43 3.58; H22 1.99 -3.26 4.06; C23 0.11 -2.54 3.34; C24 -0.64 -3.79 3.71; H25 -1.70 -3.56 3.88; H26 -0.58 -4.51 2.88; H27 -0.21 -4.26 4.60; O28 -0.61 -1.62 2.78; Al(s) 0.35 1.60 -0.10; Al(s) -2.04 -0.03 0.06; Co(s) 0.30 -0.83 -0.18; Co(s) 0.25 4.16 0.00; Co(s) -2.19 2.55 -0.01"}, "doubts": ["Some of these results are doubtful; see the notes after them."], "notes_on_the_results": {"doubts": ["It had the program's warning on its electronic state: unconfirmed nonmagnetic state."]}, "run_times": ["a search for a fragment's poses with the learned potential PET-MAD (140 atoms): 1,532 s on 16 vCPUs (AMD EPYC).", "relaxations with a learned potential, and not DFT (140 atoms): 41 s on one shared H100.", "rev-vdW-DF2 relaxation of a slab, 5 runs (112 to 140 atoms): 90 to 1,109 s each on 16 vCPUs (AMD EPYC).", "rev-vdW-DF2 single point on a slab, with a search for lower electronic states, 3 runs (112 to 140 atoms): 52 to 1,877 s each on 16 vCPUs (AMD EPYC).", "r²SCAN+rVV10 single point on a slab, with a search for lower electronic states, 2 runs (112 to 140 atoms): 190 to 224 s each on 16 vCPUs (AMD EPYC).", "optB88-vdW single point on a slab, with a search for lower electronic states, 2 runs (112 to 140 atoms): 51 to 114 s each on 16 vCPUs (AMD EPYC).", "RPBE single point on a slab, with a search for lower electronic states, 2 runs (112 to 140 atoms): 43 to 48 s each on 16 vCPUs (AMD EPYC).", "rev-vdW-DF2 force constants of an adsorbate by finite differences in the DFT code, 5 runs (140 atoms): 733 to 1,342 s each on 16 vCPUs (AMD EPYC)."]}